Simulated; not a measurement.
{"formula": "Nb5Rh4Ir", "space_group": "P4/mmm", "property": "optical response and colour of a metal", "method": {"name": "r²SCAN", "program": "dft", "known_error": "In our tests on 21 metals, its reflectance near 633 nm missed the measured one by 4 percentage points in the median, but by 19 to 28 in copper, TiN and AuAl₂, and in an earlier test by 38 in VN."}, "notes": ["The spectrum is that of independent particles, without local fields or spin–orbit coupling. The free electrons' damping isn't calculated, but taken as 0.1 eV. The transitions between bands are smeared by 0.1 eV, and their lifetimes, which would smooth peaks and dips, are left out.", "A reflectance is a flat surface's at normal incidence, and the colour is that of its mirror reflection in daylight. They and ε are means over polarisations. The film is free-standing and has that mean ε, and the sunlight is AM1.5G. The sphere is far smaller than the wavelength, and a value for a range is a mean over photon energy.", "The lowest plasmon is taken as the first energy at which ε₁ rises through zero with an ε₂ under 2, or under 5 if that zero is sharp. The strongest peak of energy loss can lie far higher. Over 8 eV ε₁ often grazes zero, so the plasmon can be many eV wide, and another zero could have counted. Its energy hasn't been tested against measurement."], "structure": {"cell": {"a": 2.853, "c": 19.25}, "sites": [["Nb", "1a", 0, 0, 0], ["Nb", "2g", 0, 0, 0.1996], ["Nb", "2g", 0, 0, 0.3998], ["Rh", "2h", 0.5, 0.5, 0.1], ["Rh", "2h", 0.5, 0.5, 0.299], ["Ir", "1d", 0.5, 0.5, 0.5]], "relaxed_in": "r²SCAN", "starting_structure": "a calculated one from the Alexandria database"}, "values": {"unscreened_plasma_energy_of_free_electrons_eV": 7.19, "least_unscreened_plasma_energy_over_polarisations_eV": 6.75, "polarisation_of_plasmon_and_onset": "none, as they are those of the mean ε", "lowest_plasmon_eV": 12.31, "interband_onset_eV": null, "reflectance_percent": {"450 nm": 62, "550 nm": 62, "633 nm": 59, "650 nm": 58}, "permittivity_at_633_nm": {"ε1": 5.2, "ε2": 34}, "interband_ε2": {"0.5 eV": 46, "0.75 eV": 29, "1 eV": 21, "1.25 eV": 15, "1.5 eV": 18, "2 eV": 34, "3 eV": 21, "5 eV": 15}, "colour_CIELAB": {"L*": 83, "a*": -2, "b*": 0, "C*": 2}, "sunlight_absorbed_by_an_opaque_piece_percent": 34, "daylight_through_a_10_nm_film_percent": 12, "width_of_hyperbolic_range_eV": 0.0, "absorption_of_a_small_sphere_in_water_um2_per_um3": {"400 to 700 nm": 9.4, "700 to 1350 nm": 5.2}, "mean_interband_ε2_from_800_to_2500_nm": 24}, "ground_state": {"method": "r²SCAN", "program": "dft", "energy_above_hull_meV_per_atom": 37, "magnetic_order": "none"}, "notes_on_the_results": {"notes": ["The free electrons' plasma energy is 7.19 eV (7.4 across c and 6.7 along c). The mean ε₁ first rises through zero at 1.45 eV, but with an ε₂ of 19 that is too damped to count as a plasmon. The lowest zero that is sharp, or has little loss, is the plasmon at 12.31 eV.", "Up to 8 eV, the mean ε₂ of the transitions between bands has a local peak of 35 at 2.1 eV. It is already over 1 at 0.3 eV, the lowest energy that is looked at, so no onset is given. A clear window, in which it stays under 1 just above the plasmon, is looked for only where the plasmon lies under 5 eV.", "At 633 nm, depending on the polarisation, it reflects 62% across c and 53% along c, a contrast of 9 points.", "Between 0.5 and 5 eV, a small sphere of it in water absorbs with its most prominent peak at 1.40 eV, where its cross-section for each volume is 9.0 μm² per μm³ and ε is −4.2 + 12i for the polarisation that absorbs most. By 5 eV that cross-section has risen further, to 36. The sphere's plasmon needs ε₁ near −3.5 and a small ε₂.", "From 3.03 eV to 4.26 eV, ε₁ is negative for one polarisation and positive for another, and that is the widest of several such stretches. But to count as hyperbolic it has to be larger in size than ε₂ in both, and no such range is 0.05 eV wide. Within that stretch it comes nearest at 3.44 eV, where ε is −6.8 + 15i across c and 5.4 + 17i along c."]}, "run_times": {"this_property": ["r²SCAN single point with independent-particle optics (10 atoms, 484 k-points, 242-point k-mesh for the optics, 178 bands, k·p interpolation between the k-points): 5.6 min on 4 vCPUs (Intel Xeon)."]}}